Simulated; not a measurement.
{"material": "amorphous SiO₂/largely crystalline HfO₂ with an oxide layer of 75% Lu and 25% Ga", "family": "dipole layers between amorphous silica and largely crystalline hafnia", "design": {"dopant": "Ga", "codopant": "Lu", "share": 75}, "added_cations_1e14_per_cm2": {"Ga": 1.81, "Lu": 5.44}, "method": "Learned potentials made this structure. NEP89 quenched the two films, and PET-MAD relaxed them, and then, with every mass set to 25 u, melted the middle of the stack at 5000 K, held it at 3200 K for 4.5 ps, cooled it to 1400 K in 9 ps and then to 100 K, and relaxed it. r²SCAN at 500 eV (PAW, Γ point, dipole correction) then relaxed it for up to 12 steps, towards 0.12 eV/Å. Atoms tagged 0 stayed where the potentials put them, and those tagged 2 moved as one body. The undoped stacks' and crystalline oxides' values were calculated beforehand in the DFT code, with the same PAW files. A threshold shift is the vacuum step of a blank, which is the same stack with a layer of HfO₂, less this stack's.", "check_against_measurements": "This method missed its check: for six elements, differences between mean shifts were 0.32 V off, where 0.25 was allowed and predicting no change gives 0.44. That supports a large change's direction, and not its size. The other quantities are unchecked. No measured shift was compared for Ga. No measured shift was compared for Lu.", "limits": "There is no silicon channel, gate metal or fixed charge, and the layer was put at the interface by hand. The potentials have no explicit long-range electrostatics. PET-MAD's energies favour large dipoles more than r²SCAN's do, so it probably exaggerates differences between layers. The slab's free faces can set its gap. The melt's height is fixed by an assumed volume for each oxide, which the added thickness mostly repeats.", "note": "This is one small glass. Its step scatters from glass to glass by 0.6 to 1.2 V, depending on the layer, so only the mean of many is a prediction. A state's shares are as the DFT code divides it among the atoms, and another division would give other shares.", "zero_of_the_shifts": "The blank only adds HfO₂ to HfO₂, which should shift nothing, yet its vacuum step lies 0.26 ± 0.05 V from that of the stack with no layer, for an unknown cause. So the zero of these shifts is unsure by about that much, and those from the blank were mostly more negative than the measured ones. This layer's mean shift is negative from the blank and positive from the stack with no layer, so the calculation doesn't show which way it moves a threshold.", "threshold_shift_of_all_cells_V": {"mean": -0.138, "standard_error": 0.07, "cells": 128, "mean_from_the_stack_with_no_layer": 0.127}, "r2SCAN": {"vacuum_step_hafnia_less_silica_eV": -1.79, "slab_gap_eV": 3.669, "highest_filled_state_shares": {"Si": 0.0, "O": 0.94, "Hf": 0.05, "Lu": 0.0, "Ga": 0.0}, "lowest_empty_state_shares": {"Si": 0.0, "O": 0.39, "Hf": 0.6, "Lu": 0.0, "Ga": 0.0}, "threshold_shift_V": -0.292, "largest_force_left_eV_per_angstrom": 0.12, "dopants": {"Ga": {"effective_coordination_number": 3.93, "oxygen_bond_angstrom": 1.843, "share_of_its_oxygens_on_Si": 0.38, "share_of_its_oxygens_on_Hf": 0.5}, "Lu": {"effective_coordination_number": 5.14, "oxygen_bond_angstrom": 2.202, "share_of_its_oxygens_on_Si": 0.48, "share_of_its_oxygens_on_Hf": 0.6}}, "Si_O_Si_bridges": 40, "oxygens_on_one_Si": 16, "O_O_bonds": 0}, "structure_from_the_learned_potentials": {"cell_angstrom": [10.5, 10.5, 29.0], "elements": "Si Si Si O O Si O Si O O O O O Si O Si O Si O O O Si O O Si O O O O O Si Si Si O Si Si O Si O O O O Si O Si O O O O O Si Si O O O Si Si O O O Si O O Si O O O O O O O O Hf O O O Hf O O O O O O O O O O O Hf Hf O O O O Hf O Hf Hf Hf Hf Hf O O O O Hf O Hf O Hf Hf O O O O Hf O O Hf O Hf Hf Hf O O Hf Hf O Hf Hf O O O O Hf O O O O O O O O O Lu Lu Lu O Ga O O Ga O O Lu O O Lu O O O Lu O O", "tags": "10000010011110101010001000001111110011000001101000111111111011110110100012221221221222211111122111212121121212221121112221122111221221211122122111111111111111111111", "positions_angstrom": [[3.08, 5.086, 11.338], [4.351, 6.326, 8.876], [2.448, 8.462, 8.027], [2.838, 4.144, 6.187], [7.627, 9.33, 5.329], [5.653, 1.527, 7.777], [5.133, 0.796, 9.1], [7.677, 0.293, 6.024], [6.146, 0.677, 6.457], [9.443, 2.712, 12.796], [7.852, 7.571, 12.509], [3.807, 6.184, 10.382], [4.469, 8.438, 13.294], [7.079, 5.138, 6.13], [7.395, 2.966, 11.329], [1.261, 4.443, 6.437], [9.9, 3.671, 10.227], [0.442, 7.311, 6.378], [4.336, 9.438, 10.805], [1.574, 8.473, 6.644], [0.241, 3.421, 5.636], [9.214, 2.897, 5.952], [8.796, 5.151, 12.059], [8.537, 1.519, 5.293], [8.112, 7.9, 5.96], [5.745, 7.101, 8.718], [7.882, 7.853, 7.58], [10.353, 6.924, 7.829], [0.249, 6.154, 10.122], [0.622, 0.145, 11.235], [0.074, 7.563, 9.341], [9.628, 10.258, 10.676], [1.579, 6.75, 13.663], [1.484, 8.358, 9.311], [7.291, 6.694, 8.57], [4.309, 4.074, 6.866], [6.243, 5.627, 11.76], [7.694, 6.287, 11.61], [3.362, 9.729, 8.375], [4.557, 2.524, 7.178], [8.149, 4.062, 5.568], [8.451, 0.153, 7.442], [8.473, 1.536, 8.31], [8.701, 10.239, 11.993], [3.876, 0.01, 9.685], [7.405, 5.312, 7.721], [9.644, 8.763, 9.972], [3.285, 7.091, 7.942], [7.002, 2.208, 8.38], [9.685, 7.836, 5.525], [4.473, 9.757, 12.391], [8.909, 3.616, 11.545], [7.986, 6.579, 9.999], [2.292, 5.947, 12.464], [7.343, 9.138, 17.617], [5.025, 1.307, 17.347], [1.956, 0.871, 11.746], [9.101, 0.972, 9.711], [9.211, 1.821, 17.092], [4.376, 4.826, 8.3], [3.884, 8.322, 14.832], [5.064, 7.834, 15.777], [1.96, 4.248, 10.488], [0.618, 4.62, 9.656], [0.984, 4.418, 8.057], [2.857, 1.073, 10.4], [1.726, 1.98, 12.923], [9.368, 2.627, 7.55], [8.766, 7.418, 15.467], [7.318, 6.586, 5.395], [1.026, 5.926, 5.799], [5.529, 4.662, 5.94], [6.353, 2.825, 19.636], [3.817, 6.377, 21.884], [6.304, 1.13, 23.643], [3.817, 9.876, 21.886], [7.238, 6.027, 19.647], [6.346, 6.377, 21.687], [1.099, 6.373, 21.708], [0.332, 7.306, 17.614], [6.303, 4.628, 23.641], [3.505, 1.123, 23.704], [0.452, 1.453, 19.682], [8.744, 8.124, 23.707], [1.059, 4.623, 23.664], [6.304, 8.133, 23.637], [9.074, 2.87, 21.892], [2.539, 3.417, 15.067], [3.156, 9.638, 19.448], [9.29, 8.228, 18.426], [1.938, 10.078, 18.067], [2.025, 2.476, 17.874], [7.672, 4.053, 18.933], [6.346, 9.884, 21.683], [2.356, 6.374, 23.287], [6.952, 0.954, 19.655], [0.94, 6.141, 19.373], [10.157, 6.065, 16.137], [10.191, 1.122, 22.187], [8.149, 0.215, 16.556], [7.597, 9.875, 23.271], [8.445, 6.359, 17.94], [1.101, 9.875, 21.706], [3.806, 4.944, 17.055], [10.216, 4.821, 20.142], [2.356, 2.872, 23.287], [2.747, 7.334, 19.157], [10.188, 4.621, 22.189], [3.249, 9.767, 15.249], [7.597, 6.374, 23.274], [2.356, 9.874, 23.288], [9.073, 9.872, 21.89], [10.392, 7.899, 20.044], [4.846, 2.552, 18.388], [6.348, 2.873, 21.684], [2.132, 2.577, 19.896], [6.465, 4.827, 16.035], [4.243, 1.72, 15.973], [7.596, 2.871, 23.273], [3.504, 8.124, 23.703], [4.935, 4.626, 22.168], [4.009, 5.818, 18.823], [6.452, 9.536, 19.449], [1.101, 2.868, 21.705], [3.819, 2.875, 21.888], [2.693, 1.079, 14.701], [0.573, 0.995, 17.675], [0.729, 5.581, 14.481], [4.934, 8.128, 22.165], [4.936, 1.126, 22.167], [9.798, 9.886, 17.417], [1.06, 8.125, 23.664], [8.743, 4.621, 23.705], [0.901, 5.009, 17.479], [10.19, 8.124, 22.189], [5.362, 4.704, 20.077], [3.394, 1.042, 20.172], [6.083, 3.01, 13.743], [1.06, 1.126, 23.664], [8.746, 1.12, 23.706], [4.794, 10.373, 18.143], [9.074, 6.374, 21.895], [3.503, 4.626, 23.702], [5.61, 0.308, 12.718], [4.786, 3.831, 15.211], [0.409, 3.308, 14.25], [7.949, 3.555, 16.857], [2.558, 4.625, 19.674], [5.901, 3.902, 12.122], [7.734, 8.024, 19.91], [2.963, 10.473, 12.747], [2.243, 3.982, 16.841], [0.56, 7.935, 13.336], [0.962, 1.312, 15.554], [7.44, 1.278, 12.941], [5.863, 6.595, 18.398], [4.069, 3.998, 12.014], [9.116, 8.668, 13.605], [4.855, 8.517, 20.048], [8.211, 0.012, 14.636], [9.475, 4.22, 15.674], [6.786, 6.92, 16.383], [6.598, 1.541, 16.857], [2.71, 7.191, 14.755]]}, "structure_after_r2SCAN": {"cell_angstrom": [10.5, 10.5, 29.0], "elements": "Si Si Si O O Si O Si O O O O O Si O Si O Si O O O Si O O Si O O O O O Si Si Si O Si Si O Si O O O O Si O Si O O O O O Si Si O O O Si Si O O O Si O O Si O O O O O O O O Hf O O O Hf O O O O O O O O O O O Hf Hf O O O O Hf O Hf Hf Hf Hf Hf O O O O Hf O Hf O Hf Hf O O O O Hf O O Hf O Hf Hf Hf O O Hf Hf O Hf Hf O O O O Hf O O O O O O O O O Lu Lu Lu O Ga O O Ga O O Lu O O Lu O O O Lu O O", "tags": "10000010011110101010001000001111110011000001101000111111111011110110100012221221221222211111122111212121121212221121112221122111221221211122122111111111111111111111", "positions_angstrom": [[3.08, 5.146, 11.386], [4.351, 6.326, 8.876], [2.448, 8.462, 8.027], [2.838, 4.144, 6.187], [7.627, 9.33, 5.329], [5.653, 1.527, 7.777], [5.163, 0.779, 9.103], [7.677, 0.293, 6.024], [6.146, 0.677, 6.457], [9.356, 2.6, 12.646], [7.862, 7.519, 12.472], [3.85, 6.17, 10.397], [4.325, 8.413, 13.263], [7.079, 5.138, 6.13], [7.357, 2.963, 11.16], [1.261, 4.443, 6.437], [9.954, 3.64, 10.185], [0.442, 7.311, 6.378], [4.299, 9.4, 10.766], [1.574, 8.473, 6.644], [0.241, 3.421, 5.636], [9.214, 2.897, 5.952], [8.785, 5.074, 12.007], [8.537, 1.519, 5.293], [8.112, 7.9, 5.96], [5.745, 7.101, 8.718], [7.882, 7.853, 7.58], [10.353, 6.924, 7.829], [0.289, 6.138, 10.124], [0.624, 0.103, 11.113], [0.089, 7.542, 9.334], [9.622, 10.228, 10.605], [1.475, 6.792, 13.6], [1.496, 8.339, 9.316], [7.291, 6.694, 8.57], [4.309, 4.074, 6.866], [6.258, 5.616, 11.655], [7.727, 6.251, 11.556], [3.362, 9.729, 8.375], [4.557, 2.524, 7.178], [8.149, 4.062, 5.568], [8.451, 0.153, 7.442], [8.473, 1.536, 8.31], [8.679, 10.198, 11.904], [3.891, 0.005, 9.662], [7.405, 5.312, 7.721], [9.631, 8.741, 9.91], [3.285, 7.091, 7.942], [7.002, 2.208, 8.38], [9.685, 7.836, 5.525], [4.392, 9.724, 12.352], [8.882, 3.559, 11.422], [8.042, 6.56, 9.967], [2.243, 6.062, 12.396], [7.19, 9.013, 17.35], [4.817, 1.273, 17.109], [1.922, 0.875, 11.623], [9.099, 0.983, 9.7], [9.01, 1.806, 16.875], [4.376, 4.826, 8.3], [3.709, 8.342, 14.796], [4.887, 7.908, 15.762], [2.02, 4.246, 10.513], [0.67, 4.612, 9.656], [0.984, 4.418, 8.057], [2.869, 1.097, 10.321], [1.653, 2.008, 12.749], [9.368, 2.627, 7.55], [8.683, 7.463, 15.329], [7.318, 6.586, 5.395], [1.026, 5.926, 5.799], [5.529, 4.662, 5.94], [6.266, 2.69, 19.324], [3.723, 6.239, 21.589], [6.21, 0.992, 23.348], [3.723, 9.738, 21.591], [7.165, 5.886, 19.351], [6.253, 6.239, 21.392], [1.006, 6.235, 21.413], [0.234, 7.256, 17.368], [6.21, 4.49, 23.346], [3.411, 0.985, 23.409], [0.321, 1.394, 19.436], [8.65, 7.986, 23.412], [0.965, 4.485, 23.369], [6.21, 7.995, 23.342], [8.98, 2.732, 21.597], [2.36, 3.409, 14.86], [3.011, 9.517, 19.09], [9.18, 8.143, 18.167], [1.732, 10.022, 17.806], [1.904, 2.383, 17.615], [7.512, 3.938, 18.528], [6.252, 9.746, 21.388], [2.262, 6.236, 22.992], [6.843, 0.806, 19.345], [0.834, 6.036, 19.111], [9.978, 6.001, 15.968], [10.098, 0.984, 21.892], [7.952, 0.191, 16.415], [7.503, 9.737, 22.976], [8.354, 6.254, 17.647], [1.007, 9.737, 21.411], [3.718, 4.852, 16.813], [10.084, 4.714, 19.849], [2.262, 2.734, 22.992], [2.635, 7.231, 18.848], [10.095, 4.483, 21.894], [3.038, 9.776, 15.154], [7.503, 6.236, 22.979], [2.262, 9.736, 22.993], [8.979, 9.734, 21.595], [10.286, 7.78, 19.779], [4.63, 2.431, 18.249], [6.255, 2.735, 21.389], [2.063, 2.464, 19.622], [6.246, 4.912, 15.649], [4.08, 1.75, 15.738], [7.503, 2.733, 22.978], [3.41, 7.986, 23.408], [4.841, 4.488, 21.873], [3.928, 5.733, 18.572], [6.313, 9.386, 19.172], [1.007, 2.73, 21.41], [3.726, 2.737, 21.593], [2.519, 1.078, 14.547], [0.367, 0.978, 17.451], [0.577, 5.599, 14.298], [4.84, 7.99, 21.87], [4.842, 0.988, 21.872], [9.605, 9.872, 17.27], [0.966, 7.987, 23.369], [8.649, 4.483, 23.41], [0.777, 4.932, 17.235], [10.096, 7.986, 21.894], [5.292, 4.577, 19.794], [3.235, 0.877, 19.916], [6.129, 2.955, 13.641], [0.966, 0.988, 23.369], [8.652, 0.982, 23.411], [4.619, 10.301, 17.844], [8.98, 6.236, 21.6], [3.409, 4.488, 23.407], [5.553, 0.246, 12.672], [4.559, 3.958, 14.76], [0.27, 3.307, 14.085], [7.651, 3.496, 16.419], [2.476, 4.525, 19.41], [5.961, 3.909, 12.06], [7.629, 7.902, 19.639], [2.9, 10.482, 12.649], [2.146, 3.921, 16.645], [0.539, 8.032, 13.251], [0.756, 1.302, 15.331], [7.389, 1.223, 12.811], [5.786, 6.482, 18.132], [4.088, 4.184, 12.278], [9.082, 8.709, 13.538], [4.731, 8.37, 19.76], [8.108, 0.024, 14.508], [9.294, 4.174, 15.424], [6.655, 6.95, 16.148], [6.401, 1.527, 16.679], [2.578, 7.164, 14.742]]}, "run_times": ["melt and quench of 2 cells with the learned potential PET-MAD, 64 runs (164 atoms): 2,304 to 6,166 s each on 4 vCPUs (AMD EPYC, Intel Xeon).", "r²SCAN relaxation, 128 runs (164 atoms): 111 to 1,505 s each on 16 vCPUs (AMD EPYC, Intel Xeon).", "HSE06 single point, 4 runs (164 atoms): 470 to 1,416 s each on 16 vCPUs (AMD EPYC, Intel Xeon)."]}